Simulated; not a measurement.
{"formula": "Ca2FeAl2HSi4BO16", "space_group": "P-1", "property": "effective masses", "method": {"name": "r²SCAN+U without spin–orbit coupling or phonons, as the bare bands' conductivity masses, averaged over each edge's carriers at 300 K", "program": "The DFT code and BoltzTraP2 26.3.1"}, "notes": ["A carrier's mass is the harmonic mean over directions.", "The distance to the next band is the least at one k-point, among the states within 0.1 eV of the edge.", "A density-of-states mass is that of one band with both spins which would hold as many carriers.", "The moments are held in their order, which a real crystal may have lost at 300 K. Another order, even of nearly the same energy, can halve or double a heavy mass.", "Values are capped at 50 mₑ. A heavier mass is only rough, and the interpolation's noise can make it far too light.", "These masses can depend strongly on the U, and with the same U two codes differed by a quarter in one of our tests. Real carriers in such a crystal may hop as small polarons, which are left out.", "Coordinates of k are in the reciprocal axes of the conventional cell.", "The remaining notes are on the crystal's structure and ground state.", "In our tests on oxides, the gap in r²SCAN with a U missed measured ones by 0.5 eV on average, and was about as often too wide as too narrow.", "r²SCAN+U can choose the wrong magnetic order, or give one to a crystal that really has none."], "caution": "Some of these results are doubtful; see the notes after them.", "values": {"electron_mass_mₑ": 27, "electron_masses_by_direction_mₑ": {"at 4° from a": 12, "at 4° from the normal to the ab plane": 47, "at 2° from the normal to the ac plane": "over 50"}, "electron_density_of_states_mass_mₑ": 5.9, "effective_density_of_conduction_states_at_300_K_per_cm3": 3.6e+20, "conduction_bottom_at": "Γ", "distance_to_the_next_conduction_band_of_its_spin_eV": 0.02, "distance_to_the_conduction_bottom_of_the_other_spin_eV": 0.47, "hole_mass_mₑ": "over 50", "hole_masses_by_direction_mₑ": {"at 14° from c": "over 50", "at 16° from b": "over 50", "at 8° from the normal to the bc plane": "over 50"}, "hole_density_of_states_mass_mₑ": 21, "effective_density_of_valence_states_at_300_K_per_cm3": 2.5e+21, "valence_top_at": "zone-boundary point k = (0.5, 0, 0)", "distance_to_the_next_valence_band_of_its_spin_eV": 0.0, "distance_to_the_valence_top_of_the_other_spin_eV": 1.42}, "structure": {"cell": {"a": 7.13, "b": 8.982, "c": 9.213, "alpha": 88.33, "beta": 77.4, "gamma": 81.71}, "sites": [["Ca", "2i", 0.185, 0.4178, 0.0991], ["Ca", "2i", 0.2505, 0.8937, 0.6525], ["Fe", "2i", 0.2328, 0.611, 0.4102], ["Al", "2i", 0.0529, 0.2461, 0.8008], ["Al", "2i", 0.3518, 0.0783, 0.9354], ["H", "2i", 0.0089, 0.8769, 0.9578], ["Si", "2i", 0.2075, 0.2659, 0.4503], ["Si", "2i", 0.2188, 0.9774, 0.2749], ["Si", "2i", 0.3042, 0.5103, 0.7438], ["Si", "2i", 0.3588, 0.7302, 0.9802], ["B", "2i", 0.4622, 0.2111, 0.6337], ["O", "2i", 0.0219, 0.9343, 0.2423], ["O", "2i", 0.0508, 0.3108, 0.6041], ["O", "2i", 0.0964, 0.1779, 0.9948], ["O", "2i", 0.1257, 0.4334, 0.8438], ["O", "2i", 0.1308, 0.131, 0.3723], ["O", "2i", 0.2047, 0.677, 0.1232], ["O", "2i", 0.227, 0.4036, 0.3384], ["O", "2i", 0.2365, 0.6382, 0.6332], ["O", "2i", 0.2788, 0.884, 0.8996], ["O", "2i", 0.3246, 0.1458, 0.7456], ["O", "2i", 0.3284, 0.8598, 0.3817], ["O", "2i", 0.3804, 0.0051, 0.1275], ["O", "2i", 0.401, 0.586, 0.8648], ["O", "2i", 0.4168, 0.1887, 0.4869], ["O", "2i", 0.4365, 0.255, 0.9804], ["O", "2i", 0.4682, 0.3746, 0.657]], "relaxed_in": "r²SCAN+U (U = 2.5 eV on Fe)", "starting_structure": "a calculated one from the Materials Project"}, "ground_state": {"method": "r²SCAN+U", "program": "dft", "energy_above_hull_meV_per_atom": 0, "magnetic_order": "ferromagnetic", "kind_of_order_is_decided_in_this_method": false}, "notes_on_the_results": {"notes": ["Electrons, whose edge lies at Γ: 11.6 mₑ at 4° from a, 46.9 at 4° from the normal to the ab plane and 230 at 2° from the normal to the ac plane, with a harmonic mean of 26.7. Their density-of-states mass, that of one band with both spins which would hold as many carriers as all their valleys do, is 5.85 mₑ. At the edge's own wavevector, the next band of its spin lies 0.12 eV higher. Among the states within 0.1 eV of the edge, that vertical distance falls to about 0.02 eV. The other spin's edge lies about 0.47 eV higher.", "The valence band comes within 0.02 eV of its top at Γ too.", "Holes, whose edge lies at the zone-boundary point k = (0.5, 0, 0): 420 mₑ at 14° from c, 730 at 16° from b and 4100 at 8° from the normal to the bc plane, with a harmonic mean of 750. Their band comes within 0.02 eV of that edge at Γ, where the gap counts as direct. Their density-of-states mass, that of one band with both spins which would hold as many carriers as all their valleys do, is 21.4 mₑ. At the edge's own wavevector, the next band of its spin lies 0.01 eV lower. Among the states within 0.1 eV of the edge, that vertical distance falls to zero. The other spin's edge lies about 1.42 eV lower.", "The remaining notes are on the crystal's structure and ground state.", "The magnetic order is undecided, since the lowest states are too close to rank with confidence.", "The gap depends on the order: in r²SCAN+U and on the same k-points, another state, with opposed spins and no net moment, has a gap that is 0.05 eV wider."], "on_the_method": {"known_error": "We have no test on magnets or on bands as narrow as its electrons' and holes', whose masses depend strongly on the functional and the U, and whose real carriers often hop as small polarons."}}, "run_times": {"this_property": ["r²SCAN+U single point with band energies, 7 runs (54 atoms, 72 k-points, spin-polarised): from 63 s (bands at 1 k-point) to 4.5 min (bands at 160 k-points) on 16 vCPUs (AMD EPYC), summing to 21 min.", "BoltzTraP2, band interpolation and Boltzmann transport (54 atoms, 6 bands, 70 irreducible k-points): 2 s on 4 vCPUs (Intel Xeon).", "Together these used 5.6 vCPU-hours."]}}